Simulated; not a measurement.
{"material": "amorphous Ta₆₉Si₃₁ oxide", "family": "amorphous high-κ oxides", "design": {"base": "Ta", "second": "Si", "second_percent": 31, "third": null, "third_percent": 0, "fourth": null, "fourth_percent": 0, "nitrogen": 0}, "nominal_atomic_percent": {"O": 70.1, "Si": 9.27, "Ta": 20.63}, "method": "One cell of this glass, which learned potentials quenched from the melt and DFT then relaxed. One cell's values scatter about the glass's. Springs kept the hot anions from pairing. So fast a quench leaves more disorder than a real glass has, and the composition may really crystallise or unmix. VASP then calculated the cells in r²SCAN+rVV10 at one k-point, without spin. A cell counts as relaxed if no force is over 0.15 eV/Å. A learned potential proposes how the ions follow a strain or a field, and directions in which it slides are pinned. That can leave one cell's modulus a fifth too high. The moduli are Voigt's averages, an upper bound. Neighbours are counted within 1.32 times the cation's usual distance to its three nearest anions, and their means are over the cations. The mean bond length averages each kind of bond's median. The formation energy is from the elements' crystals and molecules, whose runs had their own cutoff and k-meshes, with no correction. The electrons' responses are plain r²SCAN's. The spectrum is of independent electrons on a finer mesh, with the empty bands raised by HSE06's shift. Tauc's line is fitted where α is 30,000 to 200,000 per cm, and no gap is given where it ends well below the cells' lowest transitions. The index is at 633 nm, from ε∞ in a finite field, with that spectrum's dispersion.", "check_against_measurements": {"summary": "Against measurements on dense films and bulk glasses of oxides and oxynitrides, this method's mean error, and its root-mean-square error in a change, were: density 1% low and 5% (45 cases); Young's modulus 18% low and 21% (29 cases); index 1% high and 3% (34 cases); dielectric constant κ 3% low and 37% (76 cases); Tauc gap 13% low and 23% (31 cases, and 1 with no value). Over amorphous materials of all sorts, they were 1% high and 2% for 50 bond lengths, and 1% high and 13% for 53 coordination numbers. No formation energy or thermal conductivity was compared.", "properties": {"density": {"bar": "met", "least_change_taken_as_resolved": "12%"}, "Young's modulus": {"bar": "missed, with an error in a change of 21% (23% among films), against a bar of 11% and 64% for predicting no change", "least_change_taken_as_resolved": "26%"}, "refractive index": {"bar": "missed, with an error in a change of 4.1% among films, against a bar of 3.5% and 19% for predicting no change", "least_change_taken_as_resolved": "7%"}, "dielectric constant κ": {"bar": "missed, with an error in a change of 37% (45% among films), against a bar of 15% and 90% for predicting no change", "least_change_taken_as_resolved": "57%"}, "Tauc gap": {"bar": "missed, with an error in a change of 23%, against a bar of 9% and 39% for predicting no change", "least_change_taken_as_resolved": "26%"}, "mean bond length": {"bar": "missed, with an error in a change of 2.7% among films, against a bar of 2% and 22% for predicting no change", "least_change_taken_as_resolved": "4%"}, "mean coordination number": {"bar": "missed, with an error in a change of 13% (15% among films), against a bar of 10% and 69% for predicting no change", "least_change_taken_as_resolved": "17%"}}}, "atoms_in_the_cell": {"O": 68, "Si": 9, "Ta": 20}, "density_g_per_cm3": 5.915, "youngs_modulus_gpa": 89.697, "mean_coordination": 5.069, "mean_bond_length_angstrom": 1.858, "formation_energy_ev_per_atom": -3.009, "static_dielectric_constant": 13.963, "refractive_index": 1.925, "tauc_gap_ev": 4.874, "bulk_modulus_gpa": 63.358, "shear_modulus_gpa": 35.48, "electronic_dielectric_constant": 3.572, "hse06_gap_between_levels_at_gamma_ev": 4.91, "failures": [], "structure_from_the_learned_potential": {"cubic_cell_side_angstrom": 11.225, "positions_angstrom": {"O": [[2.059, 7.524, 8.268], [7.388, 8.183, 6.749], [0.712, 3.237, 0.087], [8.923, 1.045, 7.783], [7.239, 4.216, 11.208], [2.675, 3.503, 1.791], [8.064, 0.57, 2.994], [4.245, 0.229, 9.899], [3.048, 2.105, 7.63], [7.508, 9.244, 1.886], [5.898, 0.585, 1.863], [9.076, 2.916, 3.77], [4.84, 5.144, 2.398], [2.075, 0.992, 5.488], [10.921, 10.926, 9.363], [1.016, 9.834, 7.119], [3.595, 3.115, 5.209], [10.644, 4.854, 4.534], [5.652, 9.967, 3.836], [2.853, 6.106, 1.13], [4.431, 8.51, 0.044], [6.47, 10.571, 10.776], [5.816, 2.683, 3.705], [5.824, 1.43, 8.031], [0.222, 5.492, 9.969], [4.005, 7.852, 2.772], [6.328, 8.747, 9.009], [1.605, 10.866, 3.32], [7.515, 3.647, 8.556], [8.416, 8.835, 4.331], [5.166, 5.931, 10.741], [0.223, 8.3, 10.079], [9.504, 7.457, 2.121], [0.257, 7.046, 3.946], [8.439, 5.772, 3.693], [7.729, 6.403, 9.452], [2.55, 5.134, 3.804], [10.67, 1.089, 2.584], [8.886, 8.847, 10.317], [0.471, 5.967, 6.935], [0.316, 10.186, 1.122], [4.627, 7.914, 6.223], [3.033, 2.427, 10.545], [9.176, 11.057, 0.377], [0.386, 3.324, 8.684], [9.587, 3.583, 10.341], [9.001, 9.739, 7.697], [7.024, 0.081, 5.475], [0.646, 5.213, 2.003], [5.349, 5.203, 5.223], [5.057, 3.574, 9.4], [1.281, 3.495, 6.184], [6.265, 7.428, 4.345], [7.849, 5.593, 6.147], [5.715, 5.88, 7.937], [9.858, 3.645, 6.668], [6.5, 6.954, 1.695], [9.828, 7.312, 8.141], [0.122, 1.423, 7.05], [4.088, 0.706, 3.926], [3.192, 9.807, 5.149], [8.626, 2.318, 1.254], [1.742, 1.126, 1.226], [2.271, 7.359, 5.642], [3.813, 9.494, 8.296], [9.893, 10.712, 5.616], [9.419, 4.785, 1.433], [7.481, 2.957, 5.803]], "Si": [[2.225, 5.039, 2.154], [2.725, 11.217, 4.418], [11.136, 3.899, 10.101], [8.693, 3.74, 0.462], [0.725, 0.209, 2.08], [9.177, 1.737, 2.689], [0.026, 3.035, 7.157], [2.082, 2.556, 0.592], [2.521, 2.402, 6.12]], "Ta": [[1.127, 5.959, 5.155], [6.216, 6.605, 6.336], [4.971, 9.666, 9.904], [10.603, 10.975, 7.403], [8.207, 9.875, 5.83], [6.402, 4.946, 9.631], [4.646, 8.544, 4.331], [8.139, 8.096, 8.779], [7.757, 7.579, 2.938], [4.205, 1.942, 9.098], [7.481, 2.156, 7.494], [7.462, 10.86, 1.091], [10.502, 9.827, 10.777], [4.657, 6.777, 1.106], [6.001, 0.749, 3.706], [8.811, 4.263, 5.164], [0.298, 6.891, 8.734], [10.265, 5.852, 2.78], [4.614, 4.149, 3.95], [2.645, 8.777, 7.016]]}}, "structure_relaxed_by_dft": {"cubic_cell_side_angstrom": 11.166, "positions_angstrom": {"O": [[1.985, 7.46, 8.269], [7.233, 8.189, 6.656], [0.679, 3.246, 0.131], [8.918, 1.103, 7.776], [7.2, 4.144, 11.157], [2.743, 3.612, 1.732], [8.056, 0.458, 3.123], [4.15, 0.266, 9.882], [3.045, 2.147, 7.525], [7.374, 9.197, 1.942], [5.88, 0.504, 1.998], [9.028, 2.826, 3.799], [4.808, 5.251, 2.393], [2.065, 0.961, 5.416], [10.801, 10.784, 9.248], [0.934, 9.758, 7.015], [3.546, 3.041, 5.041], [10.636, 4.708, 4.424], [6.105, 9.936, 4.418], [2.879, 6.277, 1.164], [4.372, 8.526, 11.16], [6.42, 10.572, 10.726], [5.808, 2.714, 3.617], [5.777, 1.405, 8.029], [11.13, 5.403, 9.903], [4.252, 8.13, 2.701], [6.279, 8.745, 8.946], [1.661, 10.734, 3.28], [7.418, 3.576, 8.445], [8.465, 8.701, 4.319], [5.196, 5.946, 10.668], [0.177, 8.157, 10.127], [9.473, 7.351, 2.003], [0.162, 6.97, 3.984], [8.414, 5.696, 3.657], [7.747, 6.355, 9.308], [2.538, 5.166, 3.78], [10.649, 1.038, 2.596], [8.796, 8.837, 10.203], [0.4, 5.842, 6.94], [0.434, 10.182, 1.033], [4.555, 7.757, 6.126], [2.959, 2.467, 10.458], [9.168, 10.925, 0.484], [0.385, 3.246, 8.648], [9.492, 3.306, 10.313], [8.757, 9.785, 7.553], [7.091, 0.512, 5.675], [0.7, 5.283, 1.907], [5.307, 5.122, 5.214], [5.021, 3.57, 9.387], [1.263, 3.485, 6.119], [6.265, 7.314, 4.287], [7.88, 5.645, 6.129], [5.65, 5.817, 7.902], [9.784, 3.608, 6.63], [6.548, 6.881, 1.633], [9.824, 7.478, 7.987], [0.123, 1.395, 6.95], [4.184, 0.538, 3.979], [3.201, 9.703, 5.161], [8.46, 2.151, 1.319], [1.814, 1.219, 1.343], [2.168, 7.281, 5.659], [3.76, 9.465, 8.194], [9.716, 10.7, 5.523], [9.409, 4.568, 1.452], [7.34, 3.107, 5.74]], "Si": [[2.277, 5.139, 2.121], [2.743, 11.091, 4.404], [11.0, 3.791, 10.055], [8.608, 3.561, 0.486], [0.79, 0.206, 2.067], [9.145, 1.631, 2.745], [0.017, 3.002, 7.114], [2.08, 2.614, 0.607], [2.498, 2.386, 6.025]], "Ta": [[1.064, 5.86, 5.156], [6.19, 6.515, 6.293], [4.906, 9.674, 9.805], [10.441, 10.929, 7.295], [7.99, 9.877, 5.692], [6.422, 4.898, 9.547], [4.792, 8.584, 4.382], [8.069, 8.091, 8.66], [7.775, 7.522, 2.908], [4.152, 1.968, 9.037], [7.408, 2.07, 7.334], [7.401, 10.806, 1.111], [10.455, 9.742, 10.722], [4.707, 6.862, 1.049], [6.069, 0.837, 3.828], [8.761, 4.249, 5.123], [0.227, 6.823, 8.701], [10.239, 5.759, 2.709], [4.57, 4.165, 3.867], [2.534, 8.706, 6.971]]}}, "run_times": ["melt and quench on the learned potential PET-MAD-S 1.6 (with VASP's single points, to correct its pressure), 6 runs (97 atoms): 3,244 to 5,644 s each on 4 vCPUs (Intel Xeon).", "r²SCAN+rVV10 relaxation in VASP, 6 runs (97 atoms): 358 to 1,249 s each on 16 vCPUs (AMD EPYC, Intel Xeon).", "r²SCAN response to a field in VASP, 4 runs (97 atoms): 1,051 to 2,048 s each on 16 vCPUs (AMD EPYC, Intel Xeon).", "r²SCAN+rVV10 force constants in VASP, 4 runs (97 atoms): 510 to 907 s each on 16 vCPUs (AMD EPYC, Intel Xeon).", "r²SCAN+rVV10 elastic constants in VASP, 6 runs (97 atoms): 760 to 1,517 s each on 16 vCPUs (AMD EPYC, Intel Xeon).", "HSE06 levels in VASP, 4 runs (97 atoms): 183 to 282 s each on 16 vCPUs (AMD EPYC, Intel Xeon).", "r²SCAN optical spectrum in VASP, 4 runs (97 atoms): 427 to 927 s each on 16 vCPUs (AMD EPYC, Intel Xeon).", "r²SCAN response to a field in VASP (again, by damped steps, as the Born charges had missed their sum rule), 2 runs (97 atoms): 2,584 to 3,158 s each on 16 vCPUs (AMD EPYC)."]}